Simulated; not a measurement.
{"formula": "Cu3(CO3)2(OH)2", "space_group": "P2_1/c", "property": "altermagnetism and spin splitting", "method": {"name": "r²SCAN+U (U = 3 eV on Cu)", "program": "dft", "known_error": "Its classing of a given order agreed with a second analysis for all 137 antiferromagnets in our tests, and r²SCAN overstated the largest splitting by 40% in the one metal that we set against photoemission (Yang et al., arXiv:2405.12575)."}, "notes": ["These values belong to the calculated collinear order, which may well not be the real one, and another order would have others.", "A mean splitting is over a k-mesh with points where symmetry allows no splitting, which in our tests made it typically 5% too low, and can hide most of a small one.", "The remaining notes are on the crystal's structure and ground state.", "In our tests on ten oxides and oxychlorides of divalent Cu, the gap in r²SCAN with a U missed measured ones by 0.4 eV on average, and was from 1.0 too narrow to 0.4 too wide.", "r²SCAN+U can choose the wrong magnetic order, or give one to a crystal that really has none."], "caution": "The crystal's structure or ground state is in some doubt; see the notes after the results.", "values": {"is_altermagnet": true, "largest_spin_moment_within_a_sphere_μB": 0.72, "wave_type": "d", "mean_splitting_in_the_top_1_eV_of_filled_states_eV": 0.028, "mean_splitting_in_the_bottom_1_eV_of_empty_states_eV": 0.021, "largest_splitting_in_those_filled_states_eV": 0.126, "is_clearly_below_other_sorts_of_order": false, "best_other_order_less_best_altermagnet_meV_per_magnetic_atom": 0.0}, "structure": {"cell": {"a": 5, "b": 5.865, "c": 10.371, "beta": 92.38}, "sites": [["Cu", "2a", 0, 0, 0], ["Cu", "4e", 0.2522, 0.0016, 0.5833], ["H", "4e", 0.1817, 0.7003, 0.8711], ["C", "4e", 0.3303, 0.1975, 0.8181], ["O", "4e", 0.0725, 0.6883, 0.9464], ["O", "4e", 0.1053, 0.0952, 0.8311], ["O", "4e", 0.4326, 0.203, 0.7073], ["O", "4e", 0.4491, 0.2086, 0.4168]], "relaxed_in": "r²SCAN+U (U = 3 eV on Cu)", "starting_structure": "a measured one from the Crystallography Open Database"}, "ground_state": {"method": "r²SCAN+U", "program": "dft", "energy_above_hull_meV_per_atom": 0, "magnetic_order": "antiferromagnetic", "kind_of_order_is_decided_in_this_method": false}, "notes_on_the_results": {"notes": ["In the calculated order, spins are opposed in all of the Cu2–Cu2 pairs at 3.00 Å and in all at 3.08 Å. An element's sites are numbered as they come in the structure. The real crystal's pattern can be another.", "It is an altermagnet, of d-wave type. No translation or inversion takes one spin's atoms to the other's, but a glide reflection does. So the two spins' bands are split, with a sign that changes across two surfaces through Γ. Of the orders that were searched, the best that isn't an altermagnet lies within 0.5 meV per Cu of it, which is too close to rank. An order that alternates from cell to cell is no altermagnet. For each of the 7 distinct ways to double the cell, the one that is most like this order was also run, with no atom moved from this order's own relaxed structure. The lowest of those, which alternates across the (010) planes, lies within 0.5 meV per Cu of it, which is too close to rank. The energy that is given for the best other order counts the lowest of the doubled cells too.", "The splittings leave out spin–orbit coupling, and are between each band and the same band of the other spin at its k-point. The largest splitting found in the top 1 eV of the filled states is 0.13 eV, between −0.13 and −0.01 eV from the valence top, at a point near k = (0.25, 0.2, −0.5). Bands are paired in order of energy, which understates a splitting where they cross. Here k is in the reciprocal axes of the conventional cell.", "The remaining notes are on the crystal's structure and ground state.", "The magnetic order is undecided, since the lowest states are too close to rank with confidence."]}, "run_times": {"this_property": ["r²SCAN+U single point, 8 runs (spin-polarised): from 34 s to 72 s (both of those: 60 atoms, 32 k-points) on 16 vCPUs (AMD EPYC), summing to 6.4 min."]}}